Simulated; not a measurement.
{"formula": "V5Mo4Pd", "space_group": "P4/mmm", "property": "magnetic moments under pressure", "method": {"name": "r²SCAN, from cells of slightly less and more volume with the shape and atoms relaxed, at 0 K", "program": "dft", "known_error": "In our tests of r²SCAN on three strongly magnetic metals, the net moment's fall with pressure was within 12% of the measured one in two of them, but three times too small in YFe₂, and in 29 crystals whose d ln m/d ln V was 1 or more, another meta-GGA found no magnetic order in half, and typically differed by a factor of two in the rest."}, "notes": ["The remaining notes are on the crystal's structure and ground state.", "r²SCAN can give a metal moments that are too large, or that the real one lacks, and can choose the wrong order."], "caution": "The crystal's structure or ground state is in some doubt; see the notes after the results.", "structure": {"cell": {"a": 3.07, "c": 15.246}, "sites": [["V", "1a", 0, 0, 0], ["V", "2g", 0, 0, 0.2002], ["V", "2g", 0, 0, 0.3941], ["Mo", "2h", 0.5, 0.5, 0.0998], ["Mo", "2h", 0.5, 0.5, 0.3007], ["Pd", "1d", 0.5, 0.5, 0.5]], "relaxed_in": "r²SCAN", "starting_structure": "a calculated one from the Alexandria database"}, "values": {"log_moment_slope_with_log_volume": 4.25, "hydrostatic_bulk_modulus_GPa": 218}, "ground_state": {"method": "r²SCAN", "program": "dft", "energy_above_hull_meV_per_atom": 34, "magnetic_order": "ferromagnetic", "kind_of_order_is_decided_in_this_method": false}, "notes_on_the_results": {"notes": ["With 2% less and more volume (steps of 0.02 in ln V), and the shape and atoms relaxed, in the same magnetic order, the pressure changes by +4.56 and −4.16 GPa, which is a bulk modulus of 218 GPa. Each 1% of volume changes a by 0.31% and c by 0.37%.", "The integral of the spin density's size, which is 0.30 μB per atom, changes by −8.21% when squeezed and by +8.80% when stretched, so d ln m/d ln V is 4.25. The net moment changes by −0.088 and +0.086 μB per formula unit.", "The remaining notes are on the crystal's structure and ground state.", "The magnetic order is undecided, since the lowest states are too close to rank with confidence."]}, "run_times": {"this_property": ["r²SCAN relaxation in a fixed cell, 5 runs (10 atoms, 676 k-points, spin-polarised): from 27 s (2 steps) to 50 s (3 steps) on 16 vCPUs (Intel Xeon), summing to 3.4 min."]}}